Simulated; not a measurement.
{"formula": "AlSb", "crystal": "AlSb", "space_group": "F-43m", "property": "how much a point defect lowers the lattice thermal conductivity", "of": {"defect": "Fe between the atoms", "charge": 1, "unpaired_electrons": 3, "masses_amu": {"Fe": 55.8}, "1e20_per_cm3_as_percent_of_the_atoms": 0.3}, "series": ["Defects between the atoms in AlSb, at a charge of +1, as scatterers of heat", "Fe between the atoms in AlSb, at each charge, as a scatterer of heat", "Fe between the atoms in different crystals, at a charge of +1, as a scatterer of heat"], "method": {"programs": "VASP 6.6.1 for the forces, phono3py 4.13 for three-phonon scattering and the Boltzmann equation, FourPhonon 1.3 for four-phonon scattering, and our own scripts for the sum over the three lowest branches, isotope scattering (by Tamura's formula), relaxations, force constants and T-matrix", "steps": ["The defect's spin and starting structure were taken from a separate search of ours in VASP, among several structures. By that search's energies in r²SCAN+rVV10, set against HSE06's band edges, this is its stable charge for Fermi levels from 0 to 0.94 eV above the valence-band top, in a gap of 1.76 eV.", "It was relaxed in r²SCAN in supercells of 64 and 216 sites, and from r²SCAN's structure in HSE06 and in PBEsol in 64, each at that method's own lattice constants, in a uniform background charge, with its spin held. Since one k-point can distort a defect in the small supercell, r²SCAN relaxed it there with 4 symmetric ones, and the force that one alone then leaves was taken out of the other two methods' relaxations. Its distances and stretching constants are given for the large supercell in r²SCAN, and for the small one in the other two. ", "In each of those, force constants were calculated for the guest and its first neighbours, and for any far-moved or spin-bearing atoms and their neighbours, by moves of ±0.02 Å, with symmetry used for equivalent atoms. HSE06 and PBEsol take the change from the small supercell to the large one from r²SCAN. Further out, to about 12 Å, the change in the force constants comes from the defect's strain and the pure crystal's third-order constants.", "Each phonon's rate of scattering is the T-matrix's, which holds to all orders for one defect in an endless crystal (after Mingo and others, 2010). It's averaged over the defect's orientations, multiplied by the concentration, and added to the phonon's other rates. A rate that is given for a frequency is a weighted mean over the phonons within about 12% of it, each scaled to it as the fourth power (or within about 20% and as the square, for the pure crystal's). So near a sharp resonance it can be far from the rate at that very frequency. Mass and bonds interfere, so their separate parts don't add up to the whole. A resonance here is a frequency at which one scattering channel's phase shift rises through an odd multiple of π/2, where that channel scatters as strongly as it can. It may be sharp or very broad, and is counted only if the shift goes on by at least 0.1π before it falls back. The shifts are found with the crystal's spectrum smoothed over about 0.2% of its highest frequency, so a resonance that needs a sharper feature of that spectrum, such as a flat band's edge, isn't counted. In 200 tests on coarser grids of frequencies and wavevectors, 96% gave the same result within 3%. In the others the lowest resonance moved by up to 60%, or was found on only one grid.", "The pure crystal was relaxed in each method, at 0 K and with no thermal expansion. HSE06's was relaxed in r²SCAN with the hybrid's change in the forces and stress added, as found in a supercell of 64 atoms.", "Its harmonic force constants come from moving each atom by ±0.02 Å, in r²SCAN in a supercell of 216 atoms. HSE06's and PBEsol's are those, plus the method's own difference from r²SCAN in 64 atoms. Each supercell has one k-point, away from Γ, and a cutoff of 420 eV. The dipoles' long-range part has VASP's Born charges in PBEsol, and the electronic permittivity in r²SCAN from our DFT code. It's multiplied by 1.05 in HSE06 and 0.91 in PBEsol, as fitted to their distant force constants.", "Its third- and fourth-order constants were fitted to the forces in small, randomly shaken supercells, in r²SCAN and in PBEsol. HSE06 has no fit of its own. It takes r²SCAN's, with the third order multiplied by 1.04, the ratio of the two methods' cubic forces in one shaken supercell.", "The conductivity is the lattice's alone, with three-phonon, four-phonon and natural isotope scattering, and is a mean over directions unless one is named. Relaxation times were summed over a mesh of 29,791 wavevectors, except in the three lowest branches, which our own script summed over 6,000 distinct ones that crowd towards Γ. There the three- and four-phonon rates are interpolated, with the three-phonon ones near Γ calculated on meshes two and four times as fine. For longer waves than were calculated, both are taken to fall as the square of the frequency. What the full solution of the Boltzmann equation adds to the relaxation times' result was taken from a mesh of 9,261 wavevectors, and the tunnelling between branches was added."], "known_error": "This method missed our pass mark against measurements at 300 K. For 11 impurities that give few free carriers, r²SCAN's added thermal resistivity is typically off by a factor of 1.6, either way, where the mark was 1.5. The worst three are off by 2.5 to 3, and the conductivity itself typically by 22%. Of 21 pairs of their samples that differ clearly, 15 are in the right order. A twelfth impurity gave no result. No interstitial is in that check. It's much worse for dopants that give free carriers. For five in Si, 3C-SiC and GaN, the measured added resistivity is typically four times r²SCAN's, and can be far more, probably because the carriers' own scattering is left out. So these values aren't those of a crystal with that many free carriers. The change in the force constants is cut off beyond the nearest atoms, in every method alike. Against r²SCAN's own forces for a frozen sound wave, on ten dopants, that put the bonds' part of the scattering off by about 10% in the middle of the acoustic band, and by a typical factor of 1.5 (2.7 at worst) at the lowest frequencies tested, either way. Against published calculations of 12 defects, r²SCAN's added resistivity is within 40% for nine. For three shallow dopants it's about two to four times smaller than theirs, which we haven't explained."}, "results": {"r²SCAN": {"mean_conductivity_at_300_K_without_free_carriers_W_per_m_K": {"pure": 62.6, "1e17 per cm³": 62.5, "1e18 per cm³": 61.6, "1e19 per cm³": 54.3, "1e20 per cm³": 31.6, "1e21 per cm³": 12.2}, "defects_per_cm3_that_lower_it_by": {"a tenth": 7.1e+18, "half": 1e+20}, "with_1e20_defects_per_cm3": {"fall_at_300_K_percent": 50, "added_thermal_resistivity_at_300_K_m_K_per_kW": 16, "conductivity_at_300_K_with_part_of_the_scattering_W_per_m_K": {"the change of the bonds alone, as if the guest had no mass": 40.0}, "other_conductivities_W_per_m_K": {"at 200 K": {"pure": 104, "with_defects": 43.5}, "at 400 K": {"pure": 42.9, "with_defects": 24.9}, "at 600 K": {"pure": 25.1, "with_defects": 17.3}, "with boundaries that limit free paths to 20 nm, at 300 K": {"pure": 6.33, "with_defects": 4.83}, "with boundaries that limit free paths to 100 nm, at 300 K": {"pure": 17.9, "with_defects": 10.9}, "with boundaries that limit free paths to 1000 nm, at 300 K": {"pure": 42.6, "with_defects": 20.8}}, "below_which_half_of_the_heat_is_carried_by_relaxation_times_at_300_K": {"frequency_THz": {"pure": 1.9}, "free_path_nm": {"pure": 350}}, "mean_scattering_rates_of_phonons_at_300_K_per_ns": {"0.5 THz": {"by_the_defects": 0.042, "by_their_bonds_alone": 0.025, "in_the_pure_crystal": 1.5}, "1 THz": {"by_the_defects": 1.3, "by_their_bonds_alone": 0.61, "in_the_pure_crystal": 2.8}, "1.5 THz": {"by_the_defects": 45, "by_their_bonds_alone": 14, "in_the_pure_crystal": 8.6}, "2 THz": {"by_the_defects": 38, "by_their_bonds_alone": 23, "in_the_pure_crystal": 19}, "3 THz": {"by_the_defects": 27, "by_their_bonds_alone": 26, "in_the_pure_crystal": 14}}}, "lowest_resonance": {"frequency_THz": 2.6}, "the_guest's_neighbours": [{"to": "3 Al", "distance_Å": 2.71, "stretching_constant_eV_per_Å2": 1.3}, {"to": "1 Al", "distance_Å": 2.77, "stretching_constant_eV_per_Å2": 1.4}, {"to": "3 Sb", "distance_Å": 3.03, "stretching_constant_eV_per_Å2": 0.5}, {"to": "3 Sb", "distance_Å": 3.15, "stretching_constant_eV_per_Å2": 0.4}], "principal_stiffnesses_against_moving_that_atom_alone_eV_per_Å2": {"Fe": [1.6, 1.6, 2.7]}}, "PBEsol": {"mean_conductivity_at_300_K_without_free_carriers_W_per_m_K": {"pure": 40.7, "1e17 per cm³": 40.6, "1e18 per cm³": 40.1, "1e19 per cm³": 36.0, "1e20 per cm³": 22.4, "1e21 per cm³": 9.18}, "defects_per_cm3_that_lower_it_by": {"a tenth": 8.4e+18, "half": 1.3e+20}, "with_1e20_defects_per_cm3": {"fall_at_300_K_percent": 45, "added_thermal_resistivity_at_300_K_m_K_per_kW": 20, "conductivity_at_300_K_with_part_of_the_scattering_W_per_m_K": {"the change of the bonds alone, as if the guest had no mass": 25.9}, "other_conductivities_W_per_m_K": {"at 200 K": {"pure": 68.7, "with_defects": 31.5}, "at 400 K": {"pure": 28.0, "with_defects": 17.4}, "at 600 K": {"pure": 16.6, "with_defects": 11.9}, "with boundaries that limit free paths to 20 nm, at 300 K": {"pure": 5.02, "with_defects": 3.84}, "with boundaries that limit free paths to 100 nm, at 300 K": {"pure": 12.2, "with_defects": 7.72}, "with boundaries that limit free paths to 1000 nm, at 300 K": {"pure": 25.9, "with_defects": 14.0}}, "below_which_half_of_the_heat_is_carried_by_relaxation_times_at_300_K": {"frequency_THz": {"pure": 1.3}, "free_path_nm": {"pure": 400}}, "mean_scattering_rates_of_phonons_at_300_K_per_ns": {"0.5 THz": {"by_the_defects": 0.12, "by_their_bonds_alone": 0.1, "in_the_pure_crystal": 1.7}, "1 THz": {"by_the_defects": 5.0, "by_their_bonds_alone": 3.4, "in_the_pure_crystal": 3.1}, "1.5 THz": {"by_the_defects": 63, "by_their_bonds_alone": 48, "in_the_pure_crystal": 17}, "2 THz": {"by_the_defects": 40, "by_their_bonds_alone": 32, "in_the_pure_crystal": 35}, "3 THz": {"by_the_defects": 22, "by_their_bonds_alone": 15, "in_the_pure_crystal": 35}}}, "lowest_resonance": {"frequency_THz": 2.5}, "the_guest's_neighbours": [{"to": "3 Al", "distance_Å": 2.69, "stretching_constant_eV_per_Å2": 1.3}, {"to": "1 Al", "distance_Å": 2.76, "stretching_constant_eV_per_Å2": 1.2}, {"to": "3 Sb", "distance_Å": 2.99, "stretching_constant_eV_per_Å2": 0.4}, {"to": "3 Sb", "distance_Å": 3.14, "stretching_constant_eV_per_Å2": 0.2}], "principal_stiffnesses_against_moving_that_atom_alone_eV_per_Å2": {"Fe": [1.5, 1.5, 2.3]}}}, "structure": {"host": {"cell_in_Å": {"r²SCAN": {"a": 6.184}, "PBEsol": {"a": 6.169}}, "sites_in_r²SCAN": [["Al", "4a", 0.0, 0.0, 0.0], ["Sb", "4c", 0.25, 0.25, 0.25]], "starting_structure": "a measured one from the Crystallography Open Database"}, "the_guest's_place_in_r²SCAN_as_fractions_of_the_cell": [0.255, 0.245, 0.745], "nearby_atoms_in_r²SCAN_in_Å_from_the_guest_with_x_along_a_and_y_in_the_plane_of_a_and_b": [["Fe", 0.0, 0.0, 0.0], ["Al", -1.6, -1.5, 1.6], ["Al", 1.5, 1.6, 1.6], ["Al", -1.6, 1.6, -1.5], ["Al", 1.6, -1.6, -1.6], ["Sb", -0.01, -3.03, 0.01], ["Sb", 3.03, 0.01, 0.01], ["Sb", -0.01, 0.01, -3.03], ["Sb", -0.03, 0.03, 3.15], ["Sb", -3.15, 0.03, 0.03], ["Sb", -0.03, 3.15, 0.03]]}, "notes": {"on all the methods": ["These values are for this defect alone, spread at random, with no clusters or precipitates. The higher concentrations may be far more than the crystal can dissolve.", "A charged defect comes with free carriers or with other defects that balance its charge, and their own scattering is left out, as is any heat that carriers conduct. For a shallow dopant, the free carriers can scatter more than the dopant does.", "The charge's pull on the ions is included only within the supercell. In 16 tests in r²SCAN, carrying it on to 11 Å by Coulomb's law typically raised the added resistivity by about 10% (from −4 to +21%), so it's probably a little low here, unless other charges screen that pull. The rates at the lowest frequencies typically rose by half, and at most nearly threefold, while some others fell. In 56 more tests it moved the lowest resonance by over 10% in about a tenth, and at most by a factor of two.", "Scattering by the defect's spin, or by its hopping between equivalent distortions, is left out.", "Spin–orbit coupling is left out.", "In r²SCAN, the added resistivity at 1e20 per cm³ changes by 0.77% without the finest mesh of wavevectors, by relaxation times.", "The pure crystal's own force constants and scattering rates were calculated once beforehand, in 218 core-hours, which the runs below leave out.", "VASP prints its BRMIX warning once in a charged cell's first, rough run, since that starts from neutral atoms' density. That one is harmless."], "on r²SCAN": ["Left free, it lost some of the symmetry of r²SCAN's structure in the small supercell, but gained only 5 meV by that. The single k-point lacks that symmetry too and is the likely cause, so it was relaxed again with the symmetry held, and that is the structure used."], "on HSE06": ["Left free, it lost some of the symmetry of r²SCAN's structure in the small supercell, but gained under 1 meV by that. The single k-point lacks that symmetry too and is the likely cause, so it was relaxed again with the symmetry held, and that is the structure used."], "on PBEsol": ["Its highest filled level lies only 0.32 eV below the lowest empty one of that spin. The force constants are sensitive to that gap, and phonons may also scatter by exciting the electrons, which is left out.", "Left free, it lost some of the symmetry of r²SCAN's structure in the small supercell, but gained only 1 meV by that. The single k-point lacks that symmetry too and is the likely cause, so it was relaxed again with the symmetry held, and that is the structure used."]}, "run_times": ["r²SCAN relaxation in VASP, 12 runs (65 to 217 atoms): 1,045 to 5,662 s each on 32 vCPUs (AMD EPYC, Intel Xeon).", "r²SCAN relaxation in VASP (65 atoms): 144 s on 16 vCPUs (Intel Xeon).", "r²SCAN force constants in VASP, 2 runs (65 atoms): 1,200 to 2,126 s each on 16 vCPUs (AMD EPYC, Intel Xeon).", "the change in the force constants, and the supercell's stability, 4 runs: 1 to 3 s each on 4 vCPUs (AMD EPYC).", "r²SCAN force constants in VASP, 5 runs (217 atoms): 3,734 to 7,815 s each on 32 vCPUs (AMD EPYC, Intel Xeon).", "the T-matrix, and the Boltzmann equation in phono3py, 3 runs: 261 to 300 s each on 16 vCPUs (Intel Xeon).", "the scattering's phase shifts, for any resonances, 3 runs: 61 to 69 s each on 16 vCPUs (AMD EPYC).", "HSE06 relaxation in VASP, 3 runs (65 atoms): 2,167 to 3,064 s each on 32 vCPUs (Intel Xeon).", "HSE06 single point, with the orbitals' phases, in VASP (65 atoms): 4,268 s on 32 vCPUs (AMD EPYC).", "HSE06 force constants in VASP, 3 runs (65 atoms): 5,200 to 10,128 s each on 32 vCPUs (AMD EPYC, Intel Xeon).", "PBEsol relaxation in VASP, 2 runs (65 atoms): 196 to 211 s each on 16 vCPUs (AMD EPYC, Intel Xeon).", "PBEsol force constants in VASP (65 atoms): 1,399 s on 16 vCPUs (AMD EPYC)."]}